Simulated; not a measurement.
{"property": "capture of carriers at a defect's level", "host": "α-quartz SiO₂", "formula": "SiO2", "space_group": "P3_221", "defect": "B on a site of Si next to B on a site of Si", "symbol": "B_Si–B_Si", "level": "(0/-1)", "series": ["Capture at the levels of B_Si–B_Si in α-quartz SiO₂", "Capture at the (0/-1) level of B_Si in α-quartz SiO₂, alone and with a neighbouring defect"], "method": "Every value is calculated by DFT, and not measured, in our plane-wave PAW DFT code. Each is under its method's name: the screened hybrid HSE06; DD-r²SCAN, which is r²SCAN with a share of 1/ε∞ = 0.417 of unscreened exact exchange; the middle-range hybrid HISS; or plain r²SCAN, whose gap is too narrow. The cell has 144 sites, on r²SCAN's lattice, with one mean-value k-point and smooth cutoffs centred on 510 eV (HSE06 and HISS) and 540 eV (DD-r²SCAN and r²SCAN). Each charge's start came from a search of many sites, shapes and spins in r²SCAN and HSE06, on an earlier build. HSE06 relaxed those starts. To find two states that a downhill path joins, one charge's structure is then given the other charge and relaxed. Each method relaxed both states at those spins, and followed each along the line through the minima, with closed shells kept unpolarised. Lower electronic states were searched for at both minima's structures, and not at the other points. The points take a looser SCF tolerance than the default, which moved a test's energy by under 0.2 meV. Where the carrier leaves its orbital on the defect, the difference of the two curves is extended as a straight line. Levels have Kumagai and Oba's correction (Phys. Rev. B 89, 195205), and count from that method's own band edges. The ions beyond the cell are added, as a second vibration that a point charge displaces, to the relaxation energies, Huang–Rhys factors, light, barriers and cross-sections. Cross-sections follow Alkauskas, Yan and Van de Walle (Phys. Rev. B 90, 075202), on each method's anharmonic curves. All take HSE06's electron–phonon coupling with the bands within 26 meV of the edge, uncorrected for the cell's charge, and a point charge's Sommerfeld factor at HSE06's harmonic mean mass. That analysis is by our own code. There is no spin–orbit coupling, dispersion term, vibrational entropy or narrowing of the gap by vibrations.", "lab_check": {"result": "This kind missed most of the marks that were set before it was compared with measurements. Only its levels passed. The figures are HSE06's, mostly for Si, Ge and GaN, and no gate oxide or silicon nitride was checked.", "levels": "Passed in HSE06 and DD-r²SCAN, and missed in the other two. 55 of 57 were found, and missed by 0.13 eV on average (10% of the gap), and by up to 0.67. DD-r²SCAN's missed by 0.13, HISS's by 0.18 and r²SCAN's by 0.28. Differences within a host missed by 0.14 eV, which is 90% of their mean size, though those over 0.2 eV had the right sign in 93% of pairs. The only three in oxides (Ga₂O₃ and ZnO) were all about 0.4 eV too shallow (34 to 71% of their depth). HSE06's gaps of GaN and AlN are 8% too narrow, and the other hybrids' 5 to 16% too wide. Oxides' gaps may be further off.", "relaxation_energies": "Missed. 20 were too large by 0.17 eV on average (53% of the measured mean), as an offset and not a factor, and the other hybrids' were larger still. In GaN about 0.07 eV of that comes from how the measured ones are defined. Changes within a host were good to 28%, and those over 0.1 eV had the right sign in 96% of pairs. Ten phonon energies were 37% too low, largely as they leave out the ions beyond the cell.", "light": "Missed. All 16 energies were too low, by 0.45 eV on average (17%; DD-r²SCAN's missed by 12% and HISS's by 11%) and by up to 1.3 in ZnO, though changes over 0.2 eV within a host all had the right sign. Ten widths in GaN were within 11% on average, but their order was unreliable.", "cross_sections": "Missed badly. 30 of 44 got a value. The 16 that release under three times their relaxation energy were off by a median factor of 10, and by up to 10⁵. The other 14 were off by a median factor of about 6,000, and by up to 10¹⁰ or more, nearly all too low, as were all 7 at attractive centres.", "barriers": "Missed. The cross-sections' own had a value for only 11, which missed by 0.02 eV on average, or as much as their size. Of the 16 classical barriers on the curves, 8 were under 0.1 eV, and the rest were 0.12 to 2.3 eV. So a high barrier or a small cross-section here doesn't show that the real capture is slow."}, "known_error": "A random sample, of 69 levels of 25 defects, was repeated in HSE06 in a cell about twice as large, at one k-point. In gaps over 2 eV the levels moved by 0.3% of the gap on average, the relaxation energies by 1.5% of their mean and the barriers by 5% of theirs. In narrower gaps those were 1.3%, 7% and 27%, the last mostly in a few cases. Cross-sections typically moved under twofold, but at worst by over 10⁵ (in Ge). By the later, fuller set of those repeats, about one in nine distances between the minima, and one in seven Huang–Rhys factors, moved by 10% or more. Searching 26 crossings in all coordinates changed their barriers by about 20% of their mean, and lowered 5 by over 0.1 eV. In a small cell, VASP's HSE06 repeated 172 sums of the two relaxation energies to 0.3% of their mean in the wider gaps, and to 0.5% in the narrower. In one more it ended in another electronic state, and was 55% higher. A barrier that rests on an extended curve is rough. Searching 61 defects again, with three times the random moves, found a lower state at 7 of their 183 stable charges (4%).", "definitions": "Q is the mass-weighted distance along the straight line from the higher charge's minimum (x = 0) to the lower's (x = 1). A charge's relaxation energy is its energy at the other's structure above its own minimum. Its phonon energy is from the cell's curvature along Q about that minimum, and its Huang–Rhys factor counts the phonons in its relaxation. A barrier on the curves is the least classical energy at which the two states meet, with the carrier at its band's edge. Tunnelling or a crossing off the line can make a real activation energy far lower, and a repulsive centre's field adds to it. Marcus's is (released − λ)²/4λ, for the mean relaxation energy λ, where the two are within twofold. A capture is inverted if it releases more than the final charge's relaxation energy. Light's energies are vertical ones, between the level and that band's edge. They're given where they lie in the gap and both charges keep the carrier on the defect, and don't show that it glows. A width is at half height, for a Gaussian. It takes one vibration along the line for all those in the cell, and so is narrower than they would give wherever soft and stiff ones both take part. A cross-section is for direct capture by many phonons alone, into one final structure, and is the coefficient over √(3kT/m), with the density-of-states mass. It leaves out capture through excited or hydrogen-like states, other vibrations, Auger capture and light, so a real one can be far larger. The carrier is taken to be in its band, though many oxides trap holes by themselves. A host's atom between the sites, with an empty site beside it, has sometimes just swung aside by about 1 Å, with its bonds whole. A small v is a vacancy.", "notes_with_values_in_HSE06_unless_they_name_another_method": ["Some of these results are doubtful; see the notes after them."], "band_gap_eV": {"HSE06": 7.82, "DD-r²SCAN": 10.58, "HISS": 8.97, "r²SCAN": 6.61}, "level_above_valence_band_eV": {"HSE06": 3.27, "DD-r²SCAN": 4.74, "HISS": 3.87, "r²SCAN": 2.23}, "distance_between_the_minima_u½Å": {"HSE06": 10.57, "DD-r²SCAN": 10.84, "HISS": 10.59, "r²SCAN": 10.65}, "longest_move_of_an_atom_Å": {"HSE06": 1.91, "DD-r²SCAN": 1.95, "HISS": 1.91, "r²SCAN": 1.91}, "part_of_each_relaxation_energy_from_ions_beyond_the_cell_eV": 0.33, "states": [{"charge": 0, "net_spin_μB": 0, "structure_in_HSE06": "One O lies 0.99 Å from a 4-fold site of Si, with 1 B at 1.38 Å and 1 O at 1.43 Å. One B lies 0.61 Å from a 4-fold site of Si, with 3 O at 1.34 to 1.38 Å. One B lies 0.53 Å from a 4-fold site of Si, with 3 O at 1.36 to 1.37 Å. A 2-fold site of O is empty, 2.02 Å from the O, 2.08 Å from the B and 2.15 Å from the B.", "relaxation_energy_eV": {"HSE06": 3.53, "DD-r²SCAN": 4.67, "HISS": 4.35, "r²SCAN": 2.43}, "phonon_energy_meV": {"HSE06": 46, "DD-r²SCAN": 47, "HISS": 47, "r²SCAN": 45}, "Huang_Rhys_factor": {"HSE06": 72.0, "DD-r²SCAN": 95.0, "HISS": 88.0, "r²SCAN": 49.0}}, {"charge": -1, "net_spin_μB": 1, "structure_in_HSE06": "One B lies on a 4-fold site of Si, with 4 O at 1.43 to 1.59 Å. One B lies on a 4-fold site of Si, with 4 O at 1.42 to 1.62 Å. Those two atoms are 3.03 Å apart.", "relaxation_is_a_rough_one_from_an_extended_curve_in": "HSE06, DD-r²SCAN, HISS and r²SCAN", "relaxation_energy_eV": {"HSE06": 7.2, "DD-r²SCAN": 8.18, "HISS": 7.6, "r²SCAN": 6.17}, "phonon_energy_meV": {"HSE06": 53, "DD-r²SCAN": 54, "HISS": 54, "r²SCAN": 54}, "Huang_Rhys_factor": {"HSE06": 130.0, "DD-r²SCAN": 150.0, "HISS": 140.0, "r²SCAN": 110.0}}], "electron_capture": {"reaction": "B_Si–B_Si(0) + e⁻ → B_Si–B_Si(-1)", "centre": "neutral", "energy_released_eV": {"HSE06": 4.56, "DD-r²SCAN": 5.84, "HISS": 5.1, "r²SCAN": 4.38}, "barrier_rests_on_an_extended_curve_in": "HSE06, DD-r²SCAN, HISS and r²SCAN", "Marcus's_barrier_eV": {"DD-r²SCAN": 0.01, "HISS": 0.03}, "absorbed_light_that_frees_the_carrier_eV": {"DD-r²SCAN": 10.51}, "no_cross_section": "No usable electron–phonon coupling was obtained."}, "hole_capture": {"reaction": "B_Si–B_Si(-1) + h⁺ → B_Si–B_Si(0)", "centre": "attractive", "energy_released_eV": {"HSE06": 3.27, "DD-r²SCAN": 4.74, "HISS": 3.87, "r²SCAN": 2.23}, "barrier_rests_on_an_extended_curve_in": "DD-r²SCAN and r²SCAN", "barrier_on_the_curves_eV": {"HSE06": 0.05, "r²SCAN": "0.1 to 0.8, by where the extension begins"}, "Marcus's_barrier_eV": {"DD-r²SCAN": 0.11, "HISS": 0.19}, "emitted_light_eV": {"DD-r²SCAN": 0.07}, "no_cross_section": "No usable electron–phonon coupling was obtained."}, "agreement_between_methods": {"the_level_lies": {"in the gap's lower half": "HSE06, DD-r²SCAN, HISS and r²SCAN"}, "the_lower_barrier_on_the_curves_is": {"the hole's": "HSE06, DD-r²SCAN and HISS"}, "the_electron's_capture_is": {"not inverted": "HSE06, DD-r²SCAN, HISS and r²SCAN"}, "the_hole's_capture_is": {"not inverted": "HSE06, HISS and r²SCAN", "inverted": "DD-r²SCAN"}, "range_of_λ_among_the_hybrids_as_percent_of_its_mean": 18}, "atoms_in_HSE06": {"orbital_that_takes_the_carrier": "By Löwdin's projections at x = 0.5 and one k-point, which can make like atoms differ, it has 48% on O1 (mostly p) and 39% on O7 (mostly p), and 1% on the half of the atoms that is furthest from the defect.", "bonds_and_near_distances_that_change_most_Å_from_0_to_-1": ["O1–B2 3.739 → 1.615", "O7–O1 1.430 → 2.432", "O7–B1 2.327 → 1.432", "O1–B1 1.379 → 1.588", "O2–B1 1.338 → 1.435", "O3–B1 1.352 → 1.443"], "columns": "atom | place at x = 0, in Å from the defect's middle | move to x = 1, in Å | moments at x = 0 and 1, in μB | Bader charges likewise", "nearest_atoms": ["O1 | -1.44 0.27 0.01 | 1.91 -0.06 -0.08 | 0.00 0.82 | -0.85 -0.88", "B1 | -1.10 0.02 -1.31 | 0.15 -0.10 0.60 | 0.00 0.02 | 2.43 2.46", "B2 | 1.95 -0.48 1.41 | -0.46 0.17 -0.34 | 0.00 0.02 | 2.45 2.46", "O2 | -0.82 -1.20 -1.77 | 0.11 0.11 0.07 | 0.00 0.05 | -1.65 -1.63", "O3 | -1.11 1.15 -2.05 | -0.26 0.01 0.75 | 0.00 0.01 | -1.64 -1.65", "O4 | 1.16 -1.55 1.65 | -0.12 0.02 0.00 | 0.00 0.00 | -1.65 -1.66", "O5 | 2.87 -0.58 0.40 | -0.16 0.04 -0.06 | 0.00 0.03 | -1.66 -1.64", "O6 | 1.79 0.66 2.15 | -0.26 0.13 -0.15 | 0.00 0.03 | -1.66 -1.64", "O7 | -1.90 -0.91 0.67 | 0.09 0.39 -0.32 | 0.00 0.01 | -0.81 -1.65"]}, "curves_in_HSE06": {"columns": "x | Q in u½Å | the cell's energy in eV above its own minimum, of B_Si–B_Si(0) | of B_Si–B_Si(-1). Brackets mark a point that the curve leaves out, as one charge's electrons are changing their state there or before it, and a dash one that wasn't obtained.", "points": ["-0.32 | -3.37 | 2.599 | (7.569)", "-0.23 | -2.39 | 1.375 | (6.436)", "-0.14 | -1.49 | 0.575 | (5.667)", "-0.06 | -0.68 | 0.128 | (5.233)", "0.00 | 0.00 | 0.000 | (5.106)", "0.10 | 1.06 | 0.332 | (5.295)", "0.20 | 2.11 | 1.293 | (5.396)", "0.30 | 3.17 | 2.587 | 5.390", "0.40 | 4.23 | 3.701 | 5.143", "0.50 | 5.28 | 4.270 | 4.387", "0.60 | 6.34 | 4.320 | 3.212", "0.70 | 7.40 | 4.046 | 1.968", "0.80 | 8.45 | 3.614 | 0.971", "0.90 | 9.51 | 3.291 | 0.306", "1.00 | 10.57 | 3.193 | 0.000", "1.07 | 11.33 | 3.379 | 0.218", "1.12 | 11.80 | 3.703 | 0.622", "1.17 | 12.37 | 4.366 | 1.417", "1.22 | 12.94 | (5.387) | 2.606"]}, "host_crystal": {"primitive_cell_Å": ["4.9192 0.0000 0.0000", "-2.4596 4.2602 0.0000", "0.0000 0.0000 5.4160"], "supercell_matrix": [[-2, 1, 0], [-2, -3, 0], [2, 1, 2]], "nearest_image_Å": 13, "means_over_directions_in_r²SCAN": {"optical_permittivity": 2.4, "static_permittivity": 4.5, "mean_longitudinal_optical_phonon_meV": 124}, "masses_of_one_band_and_valley_in_HSE06": {"electron": {"density_of_states": 0.49, "harmonic_mean": 0.49}, "hole": {"density_of_states": 4.2, "harmonic_mean": 3.0}}}, "notes_on_the_results": {"notes_with_values_in_HSE06_unless_they_name_another_method": ["At the other charge's structure B_Si–B_Si(0) has a lower electronic state than the one whose values are given: by 0.81 eV in HSE06 (net spin 2 μB), 1.38 eV in DD-r²SCAN (net spin 2 μB), 1.10 eV in HISS (net spin 2 μB) and 0.55 eV in r²SCAN (net spin 2 μB).", "When the lowest B_Si–B_Si(0) was given an electron, it relaxed to a state 1.44 eV above the lowest B_Si–B_Si(-1).", "In HSE06, DD-r²SCAN and r²SCAN the carrier changes its orbital on the defect between the minima. The curves keep to one orbital, so barriers beyond that change are less sure.", "In HSE06, HISS and r²SCAN a curve has a hump between the minima, so the straight line is a poor path, and its barriers, phonon energies and cross-sections may be far off.", "In DD-r²SCAN an atom moves by over 0.6 Å, so one straight vibration describes the change only roughly.", "A level that involves a strongly relaxed state can depend on the cell. "]}, "run_times": ["HSE06 relaxation and search for lower electronic states in our DFT code, 4 runs (144 atoms): 17 to 55 s each on one H100.", "HSE06 in our DFT code: both charges' relaxations, the points of both curves, and the searches for lower electronic states (144 atoms): 225 s on one H100.", "HSE06 relaxation of the perfect supercell, and band edges in the primitive cell, in our DFT code (144 atoms): 15 s on one H200.", "DD-r²SCAN in our DFT code: both charges' relaxations, the points of both curves, and the searches for lower electronic states (144 atoms): 292 s on one H100.", "DD-r²SCAN relaxation of the perfect supercell, and band edges in the primitive cell, in our DFT code (144 atoms): 14 s on one H200.", "HISS in our DFT code: both charges' relaxations, the points of both curves, and the searches for lower electronic states (144 atoms): 304 s on one H100.", "HISS relaxation of the perfect supercell, and band edges in the primitive cell, in our DFT code (144 atoms): 24 s on one H200.", "r²SCAN in our DFT code: both charges' relaxations, the points of both curves, and the searches for lower electronic states (144 atoms): 838 s on 32 vCPUs (AMD EPYC 9755).", "r²SCAN relaxation of the perfect supercell, and band edges in the primitive cell, in our DFT code (144 atoms): 10 s on 32 vCPUs (AMD EPYC)."]}